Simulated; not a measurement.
{"formula": "Po2Se3S", "space_group": "C2/m", "property": "orbital make-up of the electronic states", "method": {"name": "r²SCAN+rVV10, with Löwdin's projections of the states", "program": "our DFT code", "known_error": "In our tests on 61 crystals, our DFT code and VASP agreed within 0.05 eV on a centre and 1 point on a share nine times in ten, but another choice of orbitals often changes a share by 10 to 60% of itself, and typically moves a centre by 0.1 eV, or by 0.3 for an early metal's d and 0.7 for a metal's p."}, "notes": ["Our DFT code projects the states on free atoms' orbitals, made orthogonal by Löwdin's method, and our own script averages over energy, so counts and shares are approximate.", "A shell's centre is the mean energy of the middle 80% of its filled states, over all its element's atoms, and its marks are the means around their 10% and 90% points. Its count includes its share of the bonds, so a formally empty shell has one too.", "Energies are from the valence-band top, and states are counted down to −17 eV. A shell may have gaps between its marks, so its centre is a mean and needn't be a level. Weight in a distant band can pull a mark far out, and the centre too.", "The shares of the highest filled and the lowest empty state are means over any states that are degenerate with them. Those within 0.3 eV can differ, since a flatter band nearby can outweigh that state.", "The rest of the states lies in shells that aren't named, such as most elements' outer s, or in no orbital, as between the atoms.", "These states are calculated without spin–orbit coupling, which would split Po 6p and Se 4p, and could mix or swap the make-up of the band edges.", "The remaining notes are on the crystal's structure and ground state.", "Nearly all the compounds of Po from which the hull is built are copies of like elements' compounds, so a missing competing phase is likelier than usual.", "The ground state's two gaps alone don't show whether spin–orbit coupling has inverted the bands.", "Without spin–orbit coupling, the gap in r²SCAN+rVV10 of a compound of Pb, Bi or Po can be far wider than the real one, as it is in PbTe and Bi₂Te₃.", "With spin–orbit coupling a gap in r²SCAN+rVV10 is usually too narrow, unless the bands are inverted, so it needn't be nearer the real one than the gap without."], "values": {"filled_shells": {"Po 6p": {"electrons_per_atom": 3.0, "centre_eV": null, "lower_mark_eV": null, "upper_mark_eV": -2.4}, "Se 4p": {"electrons_per_atom": 4.5, "centre_eV": -1.95, "lower_mark_eV": -4.6, "upper_mark_eV": -0.4}, "S 3p": {"electrons_per_atom": 4.6, "centre_eV": -2.14, "lower_mark_eV": -4.7, "upper_mark_eV": -0.6}}, "shares_within_0.3_eV_of_the_valence_band_top_percent": {"Se 4p": 74, "S 3p": 15, "Po 6p": 1, "the rest": 10}, "shares_within_0.3_eV_of_the_conduction_band_bottom_percent": {"Po 6p": 58, "Se 4p": 20, "S 3p": 4, "the rest": 17}, "shares_of_the_highest_filled_state_percent": {"Se 4p": 76, "S 3p": 15, "the rest": 9}, "shares_of_the_lowest_empty_state_percent": {"Po 6p": 66, "Se 4p": 12, "S 3p": 2, "the rest": 20}}, "structure": {"cell": {"a": 17.004, "b": 4.015, "c": 12.714, "beta": 126.51}, "sites": [["Po", "4i", 0.123, 0, 0.3716], ["Po", "4i", 0.3755, 0, 0.1237], ["Se", "4i", 0.065, 0, 0.6799], ["Se", "4i", 0.1864, 0, 0.0732], ["Se", "4i", 0.3173, 0, 0.4331], ["S", "4i", 0.4388, 0, 0.8128]], "relaxed_in": "r²SCAN+rVV10", "starting_structure": "a guess, made by putting other elements into another crystal's structure, with its cell estimated from like compounds, by learned potentials and a fit to DFT's volumes"}, "ground_state": {"method": "r²SCAN+rVV10", "program": "our DFT code", "energy_above_hull_meV_per_atom": 0, "magnetic_order": "none"}, "notes_on_the_results": {"notes": ["Part of Po 6p lies far down, among the s bands, which pull its lower mark down to −10.3 eV, and can pull its centre too, which comes out at −4.32 eV, so neither is given as a value."]}, "run_times": {"this_property": ["Our DFT code, r²SCAN+rVV10 single point with density of states (12 atoms, 8×8×8 k-mesh, 15×15×15 k-mesh for the density of states): 4.9 min on 16 vCPUs (Intel Xeon)."]}}